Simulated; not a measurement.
{"formula": "Rb3Sr2US6", "space_group": "C2/m", "property": "orbital make-up of the electronic states", "method": {"name": "r²SCAN+rVV10, with Löwdin's projections of the states", "program": "our DFT code", "known_error": "In our tests on 61 crystals, our DFT code and VASP agreed within 0.05 eV on a centre and 1 point on a share nine times in ten, but another choice of orbitals often changes a share by 10 to 60% of itself, and typically moves a centre by 0.1 eV, or by 0.3 for an early metal's d and 0.7 for a metal's p."}, "notes": ["Our DFT code projects the states on free atoms' orbitals, made orthogonal by Löwdin's method, and our own script averages over energy, so counts and shares are approximate.", "A shell's centre is the mean energy of the middle 80% of its filled states, over all its element's atoms, and its marks are the means around their 10% and 90% points. Its count includes its share of the bonds, so a formally empty shell has one too.", "Energies are from the valence-band top, and states are counted down to −12 eV, or −17 for Rb 4p, U 6d and S 3p. A shell may have gaps between its marks, so its centre is a mean and needn't be a level. Weight in a distant band can pull a mark far out, and the centre too.", "In reality the 5f states of U are much changed by spin–orbit coupling and by correlation, which are left out, so their figures are only a rough guide.", "The shares of the highest filled and the lowest empty state are means over any states that are degenerate with them. Those within 0.3 eV can differ, since a flatter band nearby can outweigh that state.", "The rest of the states lies in shells that aren't named, such as most elements' outer s, or in no orbital, as between the atoms. Most metals' empty p shells aren't projected on, so their neighbours' counts and shares take in part of that weight.", "The empty d shell of Sr is projected on for the shares, and not for the counts.", "The d shells of Sr and U are wide enough to take in part of the neighbours' states, so their weight in the filled states can be too high.", "These states are calculated without spin–orbit coupling, which would split Rb 4p.", "The remaining notes are on the crystal's structure and ground state.", "A partly filled 5f shell has several states in r²SCAN, and a calculation can end in one that is up to 0.1 eV per atom above the lowest, with another gap and another ranking of the magnetic orders.", "The ground state's moments on uranium are the spins alone, without the orbital moments that spin–orbit coupling brings. The real moments on uranium, and their order, may be quite different, or they may vanish.", "r²SCAN puts the filled 5f levels of uranium too high and the empty ones too low, so the real gap may be much wider than r²SCAN's.", "With spin–orbit coupling a gap in r²SCAN+rVV10 is usually too narrow, so it needn't be nearer the real one than the gap without.", "r²SCAN+rVV10 can choose the wrong magnetic order, or give one to a crystal that really has none."], "caution": "The crystal's structure or ground state is in some doubt; see the notes after the results.", "structure": {"cell": {"a": 7.342, "b": 12.692, "c": 7.947, "beta": 107.93}, "sites": [["Rb", "2a", 0, 0, 0], ["Rb", "4g", 0, 0.326, 0], ["Sr", "4h", 0, 0.166, 0.5], ["U", "2d", 0, 0.5, 0.5], ["S", "4i", 0.2692, 0, 0.7002], ["S", "8j", 0.2157, 0.3502, 0.698]], "relaxed_in": "r²SCAN+rVV10", "starting_structure": "a calculated one from the Alexandria database"}, "values": {"filled_shells": {"Rb 4p": {"electrons_per_atom": 6.0, "centre_eV": -10.49, "lower_mark_eV": -11.1, "upper_mark_eV": -10.2}, "U 6d": {"electrons_per_atom": 2.7, "centre_eV": null, "lower_mark_eV": null, "upper_mark_eV": -2.0}, "U 5f": {"electrons_per_atom": 2.8, "centre_eV": -0.81, "lower_mark_eV": -1.6, "upper_mark_eV": 0.0}, "S 3p": {"electrons_per_atom": 5.0, "centre_eV": -1.61, "lower_mark_eV": -2.6, "upper_mark_eV": -0.9}}, "shares_within_0.3_eV_of_the_valence_band_top_percent": {"U 5f": 99}, "shares_within_0.3_eV_of_the_conduction_band_bottom_percent": {"U 5f": 69, "S 3p": 22, "Sr 4d": 3, "the rest": 6}, "shares_of_the_highest_filled_state_percent": {"U 5f": 100}, "shares_of_the_lowest_empty_state_percent": {"U 5f": 73, "S 3p": 12, "the rest": 15}, "other_spins_edge_below_the_valence_band_top_eV": 0.62, "other_spins_edge_above_the_conduction_band_bottom_eV": 0.44, "top_and_bottom_have_opposite_spins": false}, "ground_state": {"method": "r²SCAN+rVV10", "program": "our DFT code", "energy_above_hull_meV_per_atom": 0, "magnetic_order": "ferromagnetic", "kind_of_order_is_decided_in_this_method": false}, "notes_on_the_results": {"notes": ["Part of U 6d lies far down, among the s bands, which pull its lower mark down to −11.6 eV, and can pull its centre too, which comes out at −4.07 eV, so neither is given as a value.", "The highest energy at which Rb 4p holds most of the states is −9.89 eV, and the next band begins 6.85 eV above that.", "The remaining notes are on the crystal's structure and ground state.", "The magnetic order is undecided, since the lowest states are too close to rank with confidence. The spins lie 7.3 Å or more apart and hardly couple, so they would be paramagnetic at all but the lowest temperatures."]}, "run_times": {"this_property": ["Our DFT code, r²SCAN+rVV10 single point with density of states, 2 runs (12 atoms, 4×4×4 k-mesh, 648-point k-mesh for the density of states, spin-polarised): 51 s to 2.3 min each on 16 vCPUs.", "Of these, the runs added for the analysis of the shells (methods run: r²SCAN+rVV10) used 14 vCPU-minutes.", "Of these, the runs added for the analysis of the band edges (methods run: r²SCAN+rVV10) used 37 vCPU-minutes.", "A calculation may also rest on runs that weren't added for it."]}}